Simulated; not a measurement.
{"material": "amorphous Ti₃₉Al₃₀W₂₅Ta₆", "nominal_atomic_percent": {"Al": 30.0, "Ta": 6.0, "Ti": 39.0, "W": 25.0}, "how_its_cells_were_made": "The learned potential PET-MAD-S 1.6 cooled 6 melts of about 100 atoms (starting temperature 2500 to 2800 K) at 27 to 250 K/ps, with its pressure corrected to DFT's, to 45% of their starting temperature, and then to 300 K in a few ps. VASP, in r²SCAN at one k-point, without spin, then relaxed each glass's atoms and volume at 0 K. So fast a quench leaves more disorder than a real glass has, and the composition may really crystallise or unmix.", "cells": 6, "density": {"method": "The volume that VASP's r²SCAN gave after the learned potential's quench.", "known_error": "Against 31 measured amorphous metals it was 3% high on average, and its root-mean-square error in a change was 9%.", "g_per_cm3": 8.41}, "resistivity": {"method": "Calculated by the Kubo–Greenwood formula, in r²SCAN without spin, by our plane-wave PAW DFT code, at 500 eV on a shifted 3×3×3 mesh. The formula's delta function is broadened to a half-width of 0.1 eV at 1/e of its height. The cells' conductivities are averaged over the axes and then over the cells. The structure is VASP's relaxed one, with no thermal motion, so the temperature enters only by the Fermi function. Spin–orbit coupling, localisation beyond the cell, and a real sample's impurities, voids and surfaces are left out.", "known_error": "It narrowly missed our bar on 93 measured amorphous metals with under 40% of Mn, Fe and Co. It was about 10% low on average, and the root-mean-square error of the logarithm was 26% (32% among films), against 53% for one constant. By a split made afterwards, the 71 that are based on transition metals give 21% against 28%, with 83% of clearly different pairs in the right order, where our bar is 85%. All ten that measure over 300 µΩ cm came out at 0.4 to 0.7 of that. Only one of the 93 held nitrogen, and none was a boride or phosphide of an early transition metal.", "numerical_tests": "In tests on other cells, a 4×4×4 mesh moved seven resistivities by −2 to +7%. In PBEsol, 200 atoms moved three glasses' by about 1%, and raised a better conductor's by 19%. Our own sum on VASP's matrix elements agreed within 3% in three cells, in r²SCAN and PBEsol.", "cautions": ["Some of these results are doubtful; see the notes after them."], "at_300_k_microohm_cm": 191.0, "its_standard_error_over_the_cells": 3.0, "by_cell_microohm_cm": {"1": 199.0, "2": 188.0, "3": 190.0, "4": 187.0, "5": 181.0, "6": 204.0}, "at_other_broadenings_microohm_cm": {"0.05 eV": 201.0, "0.2 eV": 184.0, "0.4 eV": 176.0}, "notes_on_the_results": {"cautions": ["In cells 3, 5 and 6, Bragg reflections are stronger than in most of our glasses, and such partial order can lower the resistivity.", "In cells 1, 2, 3 and 6, the program found no broadening at which the conductivity is level at 300 K.", "Among the checked alloys that were calculated at 100 to 200 µΩ cm, one constant did as well as this method (22%), so a small difference from another such alloy may not be real."]}}, "thermal_conductivity": {"method": "The electrons' part is from the same Kubo–Greenwood sums, in r²SCAN without spin, by our plane-wave PAW DFT code. The vibrations' part is by the harmonic theory of Allen and Feldman, in r²SCAN without spin, by our plane-wave PAW DFT code. That relaxed the atoms of cells 1 and 2 again, and found the force constants by perturbation theory, at 500 eV and Γ with the levels smeared by 0.2 eV. They were interpolated to 4×4×4 wavevectors, and the theory's delta function was given a standard deviation of 0.63 to 0.65 meV. The structure is frozen at every temperature. Anharmonicity and the long free paths of sound waves are left out.", "known_error": "It failed our check on 17 totals from laboratories, with a root-mean-square error of the logarithm of 44%, against 42% for a guess from one resistivity for all. Without one paper's three Fe–Sn films, whose values are indirect, those are 27 and 39%. By a split made afterwards, the seven non-magnetic ones, all bulk glasses of Zr or Pd, give 9 and 15%, but are too few to judge by. The electrons' part has the resistivity's error. In five non-magnetic glasses the vibrations' part was 0.4 to 0.8 of what the measured total leaves after the Wiedemann–Franz law. Only room temperature was compared.", "total_at_300_k_w_per_m_k": 4.4, "electrons_part_at_300_k_w_per_m_k": 3.89, "their_lorenz_number_v2_per_k2": 2.48e-08, "vibrations_part_at_300_k_w_per_m_k": 0.51, "total_by_temperature_w_per_m_k": {"100 K": 1.65, "150 K": 2.37, "200 K": 3.06, "250 K": 3.73, "300 K": 4.4, "400 K": 5.74, "500 K": 7.07, "600 K": 8.42}}, "thermopower": {"method": "The same Kubo–Greenwood sums, in r²SCAN without spin, by our plane-wave PAW DFT code.", "known_error": "It isn't converged in the mesh or the broadening, and halving or doubling that flipped its sign in about a third of 270 alloys. In three papers' nine glasses, eight of them based on Ca or Ga, its sign was right, and its root-mean-square error was 4 µV/K, against 6 for guessing zero. It didn't follow their changes with composition.", "at_300_k_microvolt_per_k": 0.5, "its_standard_error_over_the_cells": 0.8, "at_other_broadenings_microvolt_per_k": {"0.05 eV": 1.1, "0.2 eV": 0.4}}, "density_of_states": {"method": "Our sums over the same levels, in r²SCAN without spin, by our plane-wave PAW DFT code, each broadened by exp(−x²/s²) with s = 0.15 eV, and counting both spins.", "known_error": "It wasn't checked against measurements. A measured Sommerfeld coefficient is larger than the bare one, by the electrons' coupling to vibrations and spins.", "at_the_fermi_level_per_ev_and_atom": 0.78, "bare_sommerfeld_coefficient_mj_per_k2_and_mole_of_atoms": 1.8, "by_depth_below_the_fermi_level_per_ev_and_atom": {"0.5 eV": 0.92, "1 eV": 1.0, "1.5 eV": 1.0, "2 eV": 0.93, "2.5 eV": 0.8, "3 eV": 0.66, "3.5 eV": 0.59, "4 eV": 0.46, "4.5 eV": 0.34, "5 eV": 0.26, "5.5 eV": 0.21, "6 eV": 0.2, "6.5 eV": 0.18, "7 eV": 0.16, "7.5 eV": 0.13, "8 eV": 0.1}}, "thermodynamics": {"method": "Our harmonic sums over the modes of cells 1 and 2, in r²SCAN without spin, by our plane-wave PAW DFT code, at constant volume and with no part for electrons or spins.", "known_error": "They weren't checked against measurements. They leave out anharmonicity, expansion, the glass transition and the configurational entropy.", "heat_capacity_j_per_g_k": {"100 K": 0.161, "150 K": 0.215, "200 K": 0.245, "250 K": 0.262, "300 K": 0.272, "400 K": 0.283, "500 K": 0.288, "600 K": 0.291}, "vibrational_entropy_at_300_k_j_per_k_and_mole_of_atoms": 30.3, "zero_point_energy_mev_per_atom": 37.9}, "notes_on_the_results": {"remarks": ["1 of the 6 melts showed Bragg peaks at first, and ended amorphous only when cooled again, faster."]}, "run_times": ["r²SCAN ground state and Kubo–Greenwood sums in our DFT code, 6 runs (100 atoms): 196 to 234 s each on 16 vCPUs (AMD EPYC).", "r²SCAN relaxation, perturbation theory and Allen–Feldman sums in our DFT code, 2 runs (100 atoms): 612 to 634 s each on 16 vCPUs (AMD EPYC)."]}